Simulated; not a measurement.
{"formula": "Sc5Si2.25Ga0.75", "space_group": "P6_3/mcm", "property": "random alloy", "of": {"alloy": "Sc5(Si1-xGax)3", "x": 0.25}, "method": {"name": "r²SCAN on a special quasirandom cell of 64 atoms, at 0 K and without the entropy of mixing", "program": "The DFT code, and icet 4.0 for the arrangement", "known_error": "We have no test on such alloys, and in our tests on eight alloys of two metals, the mixing energy missed the measured or fitted one by 17 meV per atom on average, and by 48 in Cu–Au."}, "notes": ["Neither end member was found to have moments, and the cell was calculated without spin."], "values": {"mixing_energy_meV_per_atom": -3.2, "interaction_parameter_eV_per_shared_site": -0.046, "formation_energy_eV_per_atom": -0.757, "density_g_per_cm3": 3.53, "volume_Å3_per_atom": 19.98, "volume_above_vegards_law_percent": 0.0}, "structure": {"cell": {"a": 7.918, "c": 5.888}, "sites": [["Sc", "4d", "1/3", "2/3", 0], ["Sc", "6g", 0.2416, 0, 0.25], [{"Si": 0.75, "Ga": 0.25}, "6g", 0.6042, 0, 0.25]], "relaxed_in": "r²SCAN", "starting_structure": "one between the relaxed Sc5Si3 and Sc5Ga3, both begun in the structure of Sc5Si3, which is a calculated one from the Materials Project"}, "ground_state": {"method": "r²SCAN", "program": "dft", "energy_above_hull_meV_per_atom": 1}, "notes_on_the_results": {"notes": ["By a learned potential, Sc5Ga3 would distort in this structure and gain 11 meV per atom. Its energy and volume leave that out, while the alloy's cell was free to distort, so the mixing energy may be too low, and the departure from Vegard's law may be the distortion's.", "Among measured and predicted phases the hull is of Sc5Si3 (P6_3/mcm), Sc3Ga2 (I4/mcm) and Sc2Ga (P6_3/mmc), and lies 4 meV per atom below the end members in this structure, from which the mixing energy is taken.", "The mixing energy takes the end members on the cell's own k-points, and would be −3.1 meV per atom with them on their usual meshes. In our tests on small cells of metals, the k-points left errors of up to 4 meV per atom in the mixing energy.", "The structure is the supercell's average, in Sc5Si3's symmetry, and the atoms lie up to 0.09 Å from its sites. A learned potential took the relaxation's first steps, and DFT finished it.", "The formation energy is relative to hcp Sc (ferromagnetic in r²SCAN, unlike the real metal; the moments lower that metal by about 40 meV per Sc atom), diamond Si and α-Ga."]}, "run_times": {"this_property": ["r²SCAN single point, 7 runs (16 atoms): from 8 s (150 k-points, light settings) to 27 s (150 k-points, spin-polarised, light settings) on 4 vCPUs (AMD EPYC), summing to 1.8 min.", "r²SCAN single point, 6 runs: from 8 s (16 atoms, 441 k-points) to 37 s (32 atoms, 108 k-points, spin-polarised, light settings) on 16 vCPUs (AMD EPYC), summing to 1.9 min.", "r²SCAN relaxation (16 atoms, 175 k-points, 3 steps): 6 s on 16 vCPUs (AMD EPYC).", "r²SCAN single point with band energies (16 atoms, 175 k-points, bands at 92 k-points): 11 s on 16 vCPUs (AMD EPYC).", "The learned potential PET-MAD, first guess at the structure, which DFT may not use (16 atoms): 21 s on 4 vCPUs (Intel Xeon).", "r²SCAN single point, 9 runs (16 atoms): from 17 s (150 k-points, light settings) to 50 s (150 k-points, spin-polarised, light settings) on 4 vCPUs (AMD EPYC), summing to 4.8 min.", "r²SCAN single point, 12 runs: from 16 s (16 atoms, 150 k-points, spin-polarised, light settings) to 2.2 min (32 atoms, 108 k-points, spin-polarised, light settings) on 16 vCPUs (AMD EPYC), summing to 11 min.", "r²SCAN relaxation, 3 runs: from 25 s (16 atoms, 150 k-points, spin-polarised, 5 steps) to 5.0 min (64 atoms, 40 k-points, 8 steps) on 16 vCPUs (AMD EPYC), summing to 5.8 min.", "r²SCAN single point with band energies (16 atoms, 175 k-points, bands at 78 k-points): 14 s on 16 vCPUs (AMD EPYC).", "The learned potential PET-MAD, relaxations of the shaken end members, with the choice of their supercell (64 atoms): 66 s on 4 vCPUs (AMD EPYC).", "icet and the learned potential PET-MAD, search for a special quasirandom structure, and its relaxation to start DFT from (64 atoms): 69 s on 4 vCPUs (Intel Xeon).", "Together these used 5.8 vCPU-hours.", "Its runs, timed or not, include those on its pure end members."]}}